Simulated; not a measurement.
{"what": "Modifying a surface, as before an etch: added HCl, on 4H-SiC(000-1), with one H on each top C atom", "coverage": "6 HCl molecules in the cell, which is 6.1 per nm², or 1/2 for each (1×1) cell of the unreconstructed face", "series": "The coverage changes, through 1, 2, 3, 4 and 6 in the cell.", "method": "Plane-wave PAW DFT in our DFT code, with a smooth cutoff centred on 570 eV, a Γ-centred 3×3 mesh, a dipole correction, and Gaussian smearing of 0.02 eV, extrapolated to zero. Slabs and gases were relaxed in r²SCAN+rVV10. RPBE, rev-vdW-DF2 and HSE06 are single points on the r²SCAN+rVV10 structures and lattice, and of those only rev-vdW-DF2 has dispersion. The cell keeps the untreated lattice, so a modified layer can be strained. Energies have no zero-point, thermal or spin–orbit terms, and none is a barrier. Each slab's energy had a search for lower electronic states, spin-polarised ones included (a lighter one in HSE06). Each gas is the lowest of a few shapes, in each functional's own lowest spin, which needn't be the measured ground state.", "starting_surface": "C₄₈H₂₄Si₄₈, over 98.3 Å². The slab was cut from the bulk crystal, with 4 bilayers and an H-capped back. The lowest bilayer and its H are held. It ends on a hexagonally stacked bilayer, which is one of this polytype's two sorts of terrace.", "search": "Basin hopping with short anneals, on the learned potentials PET-MAD-XS and PET-MAD-S (1.6), which have no spin, tried 18,820 structures, with the added atoms on the surface, in its bonds and beneath it. From the lowest, 400 more were tried on another learned potential. The lowest structures at a lower coverage (repeated at other sites), at a neighbouring coverage (after a further search) and with other added elements were also tried here, first on a learned potential. The structure shown was missed by this coverage's own search, and found by a further search from a neighbouring coverage's lowest. The surface's own atoms could move, but none was added or lost. A structure didn't count if a molecule had come off (but for a hydride that hydrogen bonds hold), if two like added atoms had bonded, if one lay among the held atoms, or if it stood over 6 Å above the starting top. DFT calculated 24 of them and relaxed 15, with PET-MAD-S choosing the optimiser's steps. The lowest in this cell needn't be the real surface's form, nor one that it can reach.", "known_errors": "This kind's check against measurements passed for structures, and missed for energies and levels. In r²SCAN+rVV10, 25 bond lengths of adatoms on metals, Si and Ge were off by a mean 1.3% (0.03 Å), and the commonest site was right in all 30 layers, though for I on Ni(100) the lowest structure was a rebuilt one, and not the measured overlayer. It overbound H, O, Cl and I on metals by a mean 12% of the bond to the free atom (0.41 eV in 14 cases, against a mark of 8%), and by 28% in the four with a halogen. On those 14, rev-vdW-DF2 erred by 12% and RPBE by 5%. They take the lowest calculated coverage, which can be below the measured one. In r²SCAN+rVV10, eight changes of a work function, ionisation energy or electron affinity were off by a mean 38% (0.51 eV, against a mark of 25%), and 11 of 12 measured signs were right. The largest error was 87% (2.6 eV), for O on diamond, where the search found a rebuilt layer that the real surface needn't have. No binding energy was checked on a semiconductor. Against nine measured enthalpies of reactions among main-group gases, the bare electronic energies were off by a mean 2% (0.16 eV) in r²SCAN+rVV10, 8% in RPBE, 5% in rev-vdW-DF2 and 2% in HSE06. Against four of tungsten's fluorides, which also lack spin–orbit coupling, r²SCAN+rVV10 overbound by a mean 7% (0.9 eV). Removal energies haven't been checked against measurements, and aren't etch rates. They can jump by several eV between coverages, with how well the hole heals. Of about 1,600 whose remaining atoms another calculation also reached, a fifth were over 10% lower with the rest in its lowest known form. RPBE's removal energies can be far below the others'. In one test each on Si, TiN and HfO₂, relaxing the slabs in RPBE at its own volume raised them by 1, 5 and 19% (up to 0.65 eV), which closed under a fifth of that difference. A second search, twice as hard and from another seed, ended over 0.05 eV a cell above or below the first in 3 of 78 plain overlayers, and in 33 of 76 rebuilt layers. Those 33 differed by a median 3% of the mean reaction energy (0.04 eV), and four by over 10%. On the same structures and one k-point, VASP differed from our DFT code by a mean 0.7% in both 173 reaction energies (0.01 eV) and 100 removal energies (0.03 eV). Lower structures can still have been missed. A rebuilt layer's shift of levels depends on the structure that its search ended in, which all the methods share. In 76 such layers a second search moved it by a mean 22% (0.24 eV) in r²SCAN+rVV10, and by up to 2 eV, with a change of sign. It moved 78 plain overlayers' shifts by a mean 4%, and seven of those by 0.05 to 0.5 eV.", "lowest_structure_in_r²SCAN+rVV10": "Back bonds broken in the cell: 6. Added atoms that lie beneath a neighbour: 1. Atoms other than H, N, O, S and halogens that lie over 1.2 Å from the starting places that they best match: 2 Si (up to 3.4 Å; 2 lifted by over 1.5 Å, and at most 2.8). Still whole: 0 of the 6 HCl.", "reaction_energies_eV (negative is downhill)": [{"reaction": "HCl(g) → HCl(surface, split or whole)", "mean_from_the_starting_surface": {"r²SCAN+rVV10": -0.67, "RPBE": -0.11, "rev-vdW-DF2": -0.57, "HSE06": -0.38}, "methods_on_its_sign": "they agree", "mean_from_4_to_6_in_the_cell": {"r²SCAN+rVV10": -0.66, "RPBE": 0.08, "rev-vdW-DF2": -0.53, "HSE06": -0.33}}], "taking_off_an_atom": {"about": "The energy to take one atom of the surface into the gas, alone or with ligands from within 5 Å. PET-MAD-S ranked up to 12 unlike atoms that have enough within that reach, mostly with only their own and the nearest others, and DFT relaxed what the easiest of those left behind. That had no further search, so each value is an upper bound on its reaction's energy in this cell. A lone atom was taken from a modified site. Bonds and moves are net changes, since a like atom can drop into the hole. Only these products were tried.", "from_this_surface": [{"leaves_as": "SiCl₃(g)", "its_unpaired_electrons_in_r²SCAN+rVV10": 1, "energy_eV": {"r²SCAN+rVV10": 2.97, "RPBE": 1.32, "rev-vdW-DF2": 2.94, "HSE06": 2.33}, "methods_on_the_sign": "they agree", "bonds_cut": {"C–Si": 1}, "its_ligands": "It had 3 of its 3 ligands already.", "atoms_tried": 4, "largest_move_of_the_rest_Å": 1.33}, {"leaves_as": "SiCl₄(g)", "its_unpaired_electrons_in_r²SCAN+rVV10": 0, "energy_eV": {"r²SCAN+rVV10": 2.93, "RPBE": 1.1, "rev-vdW-DF2": 2.91, "HSE06": 2.19}, "methods_on_the_sign": "they agree", "bonds_cut": {"C–Si": 1, "Si–Cl": 1}, "its_ligands": "It had 3 of its 4 ligands, and took 1 from other atoms.", "atoms_tried": 2, "largest_move_of_the_rest_Å": 1.57}, {"leaves_as": "CCl₄(g)", "its_unpaired_electrons_in_r²SCAN+rVV10": 0, "energy_eV": {"r²SCAN+rVV10": 10.46, "RPBE": 8.25, "rev-vdW-DF2": 9.76, "HSE06": 9.55}, "methods_on_the_sign": "they agree", "bonds_cut": {"C–Si": 3, "C–H": 1, "Si–Cl": 4}, "net_bonds_gained_by_the_rest": {"Si–Si": 2, "Si–H": 1}, "its_ligands": "It had none of its 4 ligands, and took 4 from other atoms.", "atoms_tried": 6, "largest_move_of_the_rest_Å": 2.39, "with_the_rest_in_its_lowest_known_form": {"about": "Another calculation reached a lower structure of the remaining atoms, by taking CCl₄ off the surface with added HCl (6 in the cell), in another structure of that surface. Getting there from this one may take several hops, which weren't calculated.", "energy_eV": {"r²SCAN+rVV10": 10.35, "RPBE": 8.05, "rev-vdW-DF2": 9.49, "HSE06": 9.39}}}], "from_the_starting_surface": [{"leaves_as": "Si(g)", "its_unpaired_electrons_in_r²SCAN+rVV10": 2, "energy_eV": {"r²SCAN+rVV10": 12.43, "RPBE": 11.65, "rev-vdW-DF2": 12.36, "HSE06": 12.65}, "methods_on_the_sign": "they agree", "bonds_cut": {"C–Si": 4}, "atoms_tried": 1, "largest_move_of_the_rest_Å": 0.59, "with_the_rest_in_its_lowest_known_form": {"about": "Another calculation reached a lower structure of the remaining atoms, by taking SiH₄ off the surface with added H (4 in the cell). Getting there from this one may take several hops, which weren't calculated.", "energy_eV": {"r²SCAN+rVV10": 11.87, "RPBE": 10.19, "rev-vdW-DF2": 10.94, "HSE06": 11.71}}}]}, "the_modified_layer": {"about": "All in r²SCAN+rVV10, as means over each group. For the surface's own atoms, two numbers are the values before and after the modification. Bonds are judged by distance. A back bond joins two of the starting surface's atoms, other than H and terminal groups, and counts as broken once it's 25% longer or another atom has gone into it. ICOHP (more negative for a stronger covalent bond, and not a bond energy) and the bond order ICOBI come from our DFT code's own, still provisional projection, and compare only between bonds of the same elements. Bader's charges are left out where their basins are in doubt. Löwdin's depend on the projection, and show only trends.", "added_atoms": [{"atoms": "6 Cl, bonded to 1 Si", "height_over_those_Å": 0.87, "Bader_charge_e": -0.77, "Löwdin_charge_e": -0.22, "Cl–Si": {"length_Å": 2.05, "ICOHP_eV": -7.38, "ICOBI": 0.87}}, {"atoms": "5 H, bonded to 1 C", "height_over_those_Å": 0.6, "Bader_charge_e": 0.0, "Löwdin_charge_e": 0.17, "H–C": {"length_Å": 1.084, "ICOHP_eV": -8.97, "ICOBI": 0.91}}, {"atoms": "1 H, bonded to 1 C, with at least one of those over 0.6 Å above it", "height_over_those_Å": -0.62, "Bader_charge_e": -0.03, "Löwdin_charge_e": 0.15, "H–C": {"length_Å": 1.081, "ICOHP_eV": -9.14, "ICOBI": 0.94}}], "lowest_and_highest_added_atom_over_the_starting_top_Å": [-2.6, 1.99], "mean_distance_to_the_nearest_like_added_atom_Å": {"Cl": 3.12, "H": 1.87}, "the_surface's_atoms": [{"atoms": "4 C, bonded to 1 H of the added atoms", "rise_Å": 0.03, "Bader_charge_e": [-2.54, -1.84], "change_of_Löwdin_charge_e": 0.09, "back_bonds_an_atom": {"before": 3.5, "kept": 2.5, "broken": 1.0}, "kept_back_bonds": {"to": "Si", "length_Å": [1.879, 1.86], "ICOHP_eV": [-7.23, -7.43], "ICOBI": [0.832, 0.845]}}, {"atoms": "1 C, bonded to 2 H of the added atoms", "rise_Å": 0.36, "Bader_charge_e": [-2.19, -0.73], "change_of_Löwdin_charge_e": 0.22, "back_bonds_an_atom": {"before": 3.0, "kept": 1.0, "broken": 2.0}, "kept_back_bonds": {"to": "Si", "length_Å": [1.873, 1.866], "ICOHP_eV": [-7.27, -7.45], "ICOBI": [0.843, 0.861]}}, {"atoms": "2 lifted Si, bonded to 3 Cl of the added atoms", "rise_Å": 2.77, "Bader_charge_e": [2.91, 2.95], "change_of_Löwdin_charge_e": 0.01, "back_bonds_an_atom": {"before": 4.0, "kept": 1.0, "broken": 3.0}, "kept_back_bonds": {"to": "C", "length_Å": [1.873, 1.855], "ICOHP_eV": [-7.27, -7.3], "ICOBI": [0.843, 0.89]}}], "broken_back_bonds_in_the_cell": 6}, "levels_eV": {"about": "The edges are the highest filled and lowest empty levels on the mesh, from the vacuum over the top face. The whole slab's are often states of its untreated back, so the upper half's take only levels with a third or more of their weight above about the starting slab's middle, and can jump by 1 eV or more as a level crosses that share. They are a thin slab's, which may be surface states, and aren't the bulk's ionisation energy or electron affinity.", "edges": {"r²SCAN+rVV10": {"before": {"whole_slab": [-4.09, -1.16], "upper_half": [-4.09, -1.16]}, "after": {"whole_slab": [-5.56, -2.63], "upper_half": [-5.56, -2.63]}}, "HSE06": {"before": {"whole_slab": [-4.46, -0.96], "upper_half": [-4.46, -0.96]}, "after": {"whole_slab": [-5.97, -2.47], "upper_half": [-6.14, -2.47]}}}, "rise_of_the_vacuum_level_over_the_held_atoms'_potential": {"r²SCAN+rVV10": 1.45, "RPBE": 1.42, "rev-vdW-DF2": 1.38, "HSE06": 1.49}}, "other_structures": {"others_that_r²SCAN+rVV10_relaxed_to_within_0.01_to_0.2_eV_a_cell": 1, "some_with_other_sites_or_bonds (which needn't be the next lowest)": [{"r²SCAN+rVV10_energy_above_this_one_eV_a_cell": 0.02, "added_atoms": "6 Cl bonded to 1 Si; 6 H bonded to 1 C. Broken bonds of the surface's own: 6."}, {"r²SCAN+rVV10_energy_above_this_one_eV_a_cell": 0.44, "added_atoms": "6 H bonded to 1 C; 4 Cl bonded to 1 Si; 1 Cl bonded to 1 Si, with at least one of those over 0.6 Å above it; 1 Cl bonded to 2 Si. Broken bonds of the surface's own: 9. New ones: 2."}]}, "structure": {"about": "Relaxed in r²SCAN+rVV10, in Cartesian Å, and without its 60 deepest atoms.", "cell": [[10.652, 0.0, 0.0], [-5.326, 9.225, 0.0], [0.0, 0.0, 30.0]], "added": ["Cl -2.02 5.98 14.73", "Cl -4.44 7.99 14.72", "Cl 0.77 4.57 14.71", "Cl 0.54 7.86 14.66", "Cl 5.89 4.60 14.64", "Cl 3.43 6.52 14.63", "H 3.28 4.00 12.74", "H 2.30 6.94 11.89", "H 4.88 3.80 11.79", "H 3.15 5.12 11.38", "H 1.80 6.13 10.16", "H 4.44 4.57 10.14"], "others": ["Si -0.22 6.15 13.82", "Si 5.29 6.39 13.81", "H 2.90 8.25 12.84", "H 5.58 2.59 12.82", "H 7.92 4.53 12.74", "H -2.68 7.78 12.73", "H -0.02 3.01 12.73", "H 2.68 1.51 12.72", "H 0.04 0.12 12.70", "H 8.01 1.55 12.70", "H 5.34 0.05 12.70", "H 1.90 4.99 12.57", "C 2.61 4.43 12.00", "C 5.40 6.36 11.97", "C -0.21 6.14 11.96", "C 2.77 7.91 11.81", "C 5.42 2.87 11.78", "H 4.85 5.44 11.77", "H 0.85 6.15 11.73", "C 7.94 4.60 11.64", "C -2.67 7.73 11.64", "C -0.02 3.07 11.63", "C 2.67 1.52 11.62", "C 0.03 0.08 11.61", "C 0.00 9.21 11.61", "C 8.00 1.55 11.60", "Si -3.55 6.18 11.12", "Si -0.93 4.60 11.10", "Si 4.47 7.77 11.10", "Si -0.91 7.69 11.09", "Si 1.76 3.05 11.07", "Si 7.10 3.06 11.03", "Si 7.10 0.03 11.03", "Si 4.43 1.50 11.02", "Si 1.78 0.02 11.02", "Si -0.89 1.56 11.00", "C 7.08 6.16 9.21", "C -0.89 4.63 9.20", "C 4.45 7.68 9.20", "C -0.88 7.67 9.19", "C 1.78 3.08 9.17", "C 1.78 9.22 9.14", "C 7.10 3.07 9.14", "C 1.78 0.01 9.14", "C 4.44 1.53 9.14", "C -0.89 1.54 9.13", "C 1.78 6.15 9.06", "C 4.44 4.60 9.05", "Si 7.98 4.62 8.55", "Si -2.67 7.68 8.55", "Si 0.00 3.09 8.54", "Si 0.00 9.21 8.53", "Si 5.33 6.16 8.53", "Si -0.01 6.15 8.53", "Si 2.68 7.70 8.53", "Si 0.00 0.00 8.52", "Si 2.66 1.54 8.52", "Si 7.99 1.54 8.51", "Si 5.33 3.06 8.50", "Si 2.66 4.60 8.49"]}, "run_times": ["r²SCAN+rVV10 relaxation of the starting surface in our DFT code, with other functionals' single points (120 atoms): 1,054 s on 16 vCPUs (Intel Xeon).", "r²SCAN+rVV10 relaxations of a gas in our DFT code, with other functionals' single points, 5 runs (1 to 5 atoms): 71 to 470 s each on 8 vCPUs (AMD EPYC).", "relaxations with the treatment undone, on the learned potential PET-MAD-S (1.6): 37 s on 16 vCPUs (Intel Xeon 6975P-C).", "r²SCAN+rVV10 relaxations of the surfaces that products leave behind, in our DFT code, with other functionals' single points, 2 runs (119 to 127 atoms): 2,658 to 5,505 s each on 16 vCPUs (Intel Xeon, Intel Xeon 6975P-C).", "HSE06 single points in our DFT code, from r²SCAN+rVV10's states, 2 runs (120 to 127 atoms): 54 to 116 s each on one H100.", "basin hopping on the learned potentials PET-MAD-XS and PET-MAD-S (1.6), 4 runs (132 atoms): 2,441 to 4,546 s each on 16 vCPUs (AMD EPYC, Intel Xeon).", "random changes to structures, with no calculation, 2 runs: 11 to 12 s each on 4 vCPUs (Intel Xeon).", "relaxations with a learned potential, and not DFT, 6 runs (132 atoms): 2 to 41 s each on one shared H100.", "r²SCAN+rVV10 relaxations of a coverage's candidates in our DFT code, with other functionals' single points, 4 runs (132 atoms): 609 to 3,581 s each on 16 vCPUs (AMD EPYC, Intel Xeon, Intel Xeon 6975P-C).", "a look for atoms to remove, on the learned potential PET-MAD-S (1.6): 78 s on 16 vCPUs (Intel Xeon)."]}